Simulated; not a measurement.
{"formula": "Yb2MgSe4", "space_group": "Fd-3m", "property": "electric field gradients and quadrupole couplings", "method": {"name": "r²SCAN+rVV10", "program": "dft", "known_error": "In our tests on 74 crystals, none a known magnet or with a U, 83 quadrupole couplings lay typically 10% from the measured ones, but small ones can be far off, and in four salts with nearly degenerate d orbitals Fe's Mössbauer splittings were mostly 1.6 to 3 times too large."}, "notes": ["The gradients are for atoms at rest. Vzz is the tensor's principal value of largest size. A coupling is the size of eQVzz/h, for the isotope's tabulated quadrupole moment Q (Stone, IAEA, INDC(NDS)-0833, 2021).", "Spin–orbit coupling is left out, which can move the gradients at and beside Yb. In our tests it moved some heavy elements' by next to nothing, and Bi's in Bi₂Se₃ by over half.", "The gradients are those of the magnetic state, whose order, uneven filling of the orbitals or slight distortion can give a site a gradient or an asymmetry that the structure's symmetry forbids. Where it makes a site's atoms differ, the largest is given. An NQR line leaves out the hyperfine field of that order, which would split it.", "The remaining notes are on the crystal's structure and ground state.", "r²SCAN binds trivalent Yb too weakly, by about 0.6 eV for each Yb atom beyond its usual error, and divalent YbCl₂ by 0.4, in our tests against measurement. It also puts Yb's filled 4f levels too high, which narrows the gap of a compound of divalent Yb or closes it.", "r²SCAN+rVV10 can give a metal moments that are too large, or that the real one lacks, and can choose the wrong order."], "caution": "Some of these results are doubtful; see the notes after them.", "values": {"sites": {"Yb": {"Vzz_1e21_V_per_m2": null}, "Mg": {"Vzz_1e21_V_per_m2": -0.01}, "Se": {"Vzz_1e21_V_per_m2": 2.15, "asymmetry": 0.3, "Vzz_axis": "towards a neighbouring Mg"}}}, "structure": {"origin_choice": 2, "cell": {"a": 11.477}, "sites": [["Yb", "16c", 0, 0, 0], ["Mg", "8b", 0.375, 0.375, 0.375], ["Se", "32e", 0.2458, 0.2458, 0.2458]], "relaxed_in": "r²SCAN+rVV10", "starting_structure": "a calculated one from the Materials Project"}, "ground_state": {"method": "r²SCAN+rVV10", "program": "dft", "energy_above_hull_meV_per_atom": 77, "magnetic_order": "antiferromagnetic"}, "notes_on_the_results": {"notes": ["In 10²¹ V/m², Vzz comes out as −1.07 (asymmetry 0.94) at Yb. That isn't given as a value, since the f shell may be partly filled, and this calculation can't be relied on for which of its orbitals are filled.", "By Löwdin's projections, Se's p orbital along the axis of Vzz holds 1.63 electrons, and the two across it 1.58 each on average. These counts move charge from anions to cations, so they compare only between sites with like neighbours, and to about 0.03 electron. In our tests an imbalance of under 0.2 electron followed the gradient poorly.", "At Mg, a coarser mesh of k-points may change the gradient by up to a quarter, or by 0.04 × 10²¹ V/m² where it is small.", "At Mg the asymmetry comes out as 0.27, and 25Mg's coupling and highest NQR line as 0.049 and 0.014 MHz. Only Vzz is given as a value, and it shows only that the gradient is near zero, since in a metal so small a one may be mostly the k-mesh's noise.", "Where the asymmetry is near 1, Vzz's sign and axis say little.", "The remaining notes are on the crystal's structure and ground state.", "With an open 4f shell on Yb, the crystal may really have a gap: in our tests r²SCAN left none in NaYbS₂, to which HSE06 gave 2.2 eV.", "Spin–orbit coupling takes the ground state's density of states at the Fermi level from 0.32 to 0.51 per eV per atom. So large a change may come from a sharp peak, and is then unreliable."]}, "run_times": {"this_property": ["r²SCAN+rVV10 single point with electric field gradients, 2 runs (28 atoms, spin-polarised): 3.1 min (72 k-points) and 4.7 min (150 k-points) on 16 vCPUs (AMD EPYC).", "r²SCAN+rVV10 single point (28 atoms, 108 k-points, spin-polarised): 5.3 min on 16 vCPUs (Intel Xeon).", "Together these used 3.5 vCPU-hours."]}}